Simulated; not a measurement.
{"formula": "YAu3Ga2", "space_group": "C2/m", "property": "orbital make-up of the electronic states", "method": {"name": "r²SCAN, with Löwdin's projections of the states", "program": "our DFT code", "known_error": "In our tests on 61 crystals, our DFT code and VASP agreed within 0.05 eV on a centre and 1 point on a share nine times in ten, but another choice of orbitals often changes a share by 10 to 60% of itself, and typically moves a centre by 0.1 eV, or by 0.3 for an early metal's d and 0.7 for a metal's p."}, "notes": ["Our DFT code projects the states on free atoms' orbitals, made orthogonal by Löwdin's method, and our own script averages over energy, so counts and shares are approximate.", "A shell's centre is the mean energy of the middle 80% of its filled states, over all its element's atoms, and its marks are the means around their 10% and 90% points. Its count includes its share of the bonds, so a formally empty shell has one too.", "Energies are from the Fermi level, and states are counted down to −12 eV, or −17 for Y 4d, Ga 4s and Ga 4p. A shell may have gaps between its marks, so its centre is a mean and needn't be a level. Weight in a distant band can pull a mark far out, and the centre too.", "Densities of states are of both spins, and are converged to about 5%, except beside narrow peaks and in dips. Those at the Fermi level are averaged over about 0.1 eV, so beside a steep edge they take in its tail.", "The rest of the states lies in shells that aren't named, such as most elements' outer s, or in no orbital, as between the atoms. Most metals' empty p shells aren't projected on, so their neighbours' counts and shares take in part of that weight.", "The d shell of Y is wide enough to take in part of the neighbours' states, so its weight in the filled states and at the Fermi level can be too high.", "These states are calculated without spin–orbit coupling, which would split Au 5d."], "values": {"filled_shells": {"Y 4d": {"electrons_per_atom": 2.1, "centre_eV": -2.99, "lower_mark_eV": -7.2, "upper_mark_eV": -0.4}, "Au 5d": {"electrons_per_atom": 9.6, "centre_eV": -5.03, "lower_mark_eV": -6.4, "upper_mark_eV": -3.5}, "Ga 4s": {"electrons_per_atom": 1.3, "centre_eV": -6.85, "lower_mark_eV": -9.4, "upper_mark_eV": -1.7}, "Ga 4p": {"electrons_per_atom": 2.5, "centre_eV": -3.47, "lower_mark_eV": -7.2, "upper_mark_eV": -0.5}}, "states_at_the_fermi_level_per_eV_per_atom": 0.29, "mean_states_per_eV_per_atom_in_ranges_from_the_fermi_level": {"−1.5 to 0 eV": 0.38, "−0.3 to 0 eV": 0.33, "0 to 0.3 eV": 0.31, "0 to 1.5 eV": 0.34}, "shares_at_the_fermi_level_percent": {"Ga 4p": 37, "Y 4d": 28, "Au 5d": 14, "Ga 4s": 6, "the rest": 15}, "states_at_the_fermi_level_per_eV_per_atom_of_its_element": {"Y 4d": 0.48, "Au 5d": 0.079, "Ga 4s": 0.057, "Ga 4p": 0.33}}, "structure": {"cell": {"a": 15.932, "b": 4.449, "c": 6.667, "beta": 106.1}, "sites": [["Y", "4i", 0.121, 0, 0.1766], ["Au", "4i", 0.0655, 0, 0.6991], ["Au", "4i", 0.3108, 0, 0.0533], ["Au", "4i", 0.3596, 0, 0.4982], ["Ga", "4i", 0.2276, 0, 0.6671], ["Ga", "4i", 0.4895, 0, 0.1946]], "relaxed_in": "r²SCAN", "starting_structure": "a calculated one from the Alexandria database"}, "ground_state": {"method": "r²SCAN", "program": "our DFT code", "energy_above_hull_meV_per_atom": 7, "magnetic_order": "none"}, "notes_on_the_results": {"notes": ["Within 1.5 eV of the Fermi level the density of states, per eV and atom and averaged over about 0.1 eV, is highest (0.50) at the upper end of that range. Within 1.5 eV of the Fermi level it is lowest (0.28) at +1.00 eV."]}, "run_times": {"this_property": ["Our DFT code, r²SCAN single point with density of states (12 atoms, 384 k-points, 2,250-point k-mesh for the density of states): 84 s on 16 vCPUs (AMD EPYC)."]}}